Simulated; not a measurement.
{"formula": "Zr3RuN", "space_group": "Cmcm", "property": "orbital make-up of the electronic states", "method": {"name": "r²SCAN, with Löwdin's projections of the states", "program": "our DFT code", "known_error": "In our tests on 61 crystals, our DFT code and VASP agreed within 0.05 eV on a centre and 1 point on a share nine times in ten, but another choice of orbitals often changes a share by 10 to 60% of itself, and typically moves a centre by 0.1 eV, or by 0.3 for an early metal's d and 0.7 for a metal's p."}, "notes": ["Our DFT code projects the states on free atoms' orbitals, made orthogonal by Löwdin's method, and our own script averages over energy, so counts and shares are approximate.", "A shell's centre is the mean energy of the middle 80% of its filled states, over all its element's atoms, and its marks are the means around their 10% and 90% points. Its count includes its share of the bonds, so a formally empty shell has one too.", "What a shell has below the lowest energy that is counted, as in the 2s bands of N, O and F, is left out, so its count can be short.", "Energies are from the Fermi level, and states are counted down to −12 eV. A shell may have gaps between its marks, so its centre is a mean and needn't be a level. Weight in a distant band can pull a mark far out, and the centre too.", "Densities of states are of both spins, and are converged to about 5%, except beside narrow peaks and in dips. Those at the Fermi level are averaged over about 0.1 eV, so beside a steep edge they take in its tail.", "The rest of the states lies in shells that aren't named, such as most elements' outer s, or in no orbital, as between the atoms. Most metals' empty p shells aren't projected on, so their neighbours' counts and shares take in part of that weight."], "structure": {"cell": {"a": 3.296, "b": 11.6, "c": 8.784}, "sites": [["Zr", "4c", 0, 0.0572, 0.25], ["Zr", "8f", 0, 0.3691, 0.0587], ["Ru", "4c", 0, 0.744, 0.25], ["N", "4a", 0, 0, 0]], "relaxed_in": "r²SCAN", "starting_structure": "a calculated one from the Alexandria database"}, "values": {"filled_shells": {"Zr 4d": {"electrons_per_atom": 2.8, "centre_eV": -2.26, "lower_mark_eV": -5.0, "upper_mark_eV": -0.3}, "Ru 4d": {"electrons_per_atom": 7.3, "centre_eV": -2.41, "lower_mark_eV": -3.3, "upper_mark_eV": -1.2}, "N 2p": {"electrons_per_atom": 4.1, "centre_eV": -4.72, "lower_mark_eV": -5.6, "upper_mark_eV": -2.7}}, "states_at_the_fermi_level_per_eV_per_atom": 0.82, "mean_states_per_eV_per_atom_in_ranges_from_the_fermi_level": {"−1.5 to 0 eV": 0.69, "−0.3 to 0 eV": 0.82, "0 to 0.3 eV": 0.59, "0 to 1.5 eV": 0.62}, "shares_at_the_fermi_level_percent": {"Zr 4d": 68, "Ru 4d": 16, "N 2p": 2, "the rest": 15}, "states_at_the_fermi_level_per_eV_per_atom_of_its_element": {"Zr 4d": 0.92, "Ru 4d": 0.63, "N 2p": 0.088}}, "ground_state": {"method": "r²SCAN", "program": "our DFT code", "energy_above_hull_meV_per_atom": 57, "magnetic_order": "none"}, "notes_on_the_results": {"notes": ["Within 1.5 eV of the Fermi level the density of states, per eV and atom and averaged over about 0.1 eV, is highest (0.91) at +1.45 eV. Within 1.5 eV of the Fermi level it is lowest (0.40) at +0.40 eV."]}, "run_times": {"this_property": ["Our DFT code, r²SCAN single point with density of states (10 atoms, 484 k-points, 3,528-point k-mesh for the density of states): 43 s on 16 vCPUs (AMD EPYC)."]}}